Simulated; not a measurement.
{"formula": "Li6PS5I", "space_group": "Cc", "property": "large polarons", "method": {"name": "r²SCAN, by Fröhlich's model and Feynman's solution of it, from the band masses, the Born charges and the vibrations at Γ", "program": "dft", "known_error": "In our tests on six simple semiconductors and halides, the electrons' coupling lay within 20% of the value that follows from measurements in five (listed by Devreese, arXiv:cond-mat/0004497) and was half of it in CuCl (whose measured phonon we took from memory), and holes, edges of d or f bands and compounds of Pb, Bi or Po weren't tested."}, "notes": ["Spin–orbit coupling is left out. Where an edge is made of the levels of I, other than s levels, it can change that carrier's mass severalfold, and the other values change with the mass.", "Masses are in electron masses, at the polar phonons' energy from each band edge, and α is the Fröhlich coupling. The model leaves out short-range forces, which can trap a carrier whatever its α.", "Here k is in the reciprocal vectors of the cell that is given.", "The remaining notes are on the crystal's structure and ground state.", "The gap in r²SCAN is typically 20 to 30% too narrow, by our tests."], "caution": "The crystal's structure or ground state is in some doubt; see the notes after the results.", "values": {"electron_frohlich_coupling": 1.68, "electron_polaron_binding_meV": 69, "electron_polaron_mass_m_e": 0.61, "hole_frohlich_coupling": 3.55, "hole_polaron_binding_meV": 151, "hole_polaron_mass_m_e": 5.0, "mean_longitudinal_polar_phonon_meV": 40}, "structure": {"cell": {"a": 12.497, "b": 7.227, "c": 12.294, "beta": 109.38}, "sites": [["Li", "4a", 0.0223, -0.0108, 0.001], ["Li", "4a", 0, 0.4906, 0.5], ["Li", "4a", 0.194, 0.0618, 0.2673], ["Li", "4a", 0.1922, 0.4533, 0.2646], ["Li", "4a", 0.2048, 0.3162, 0.0106], ["Li", "4a", 0.4194, 0.2504, 0.6729], ["P", "4a", 0.4572, 0.2546, 0.2397], ["S", "4a", 0.0841, 0.2554, 0.1168], ["S", "4a", 0.1314, 0.2433, 0.8025], ["S", "4a", 0.3973, 0.0197, 0.2933], ["S", "4a", 0.3981, 0.4864, 0.2972], ["S", "4a", 0.405, 0.2591, 0.063], ["I", "4a", 0.2015, 0.266, 0.4827]], "relaxed_in": "r²SCAN", "starting_structure": "a calculated one from the Materials Project"}, "ground_state": {"method": "r²SCAN", "program": "dft", "energy_above_hull_meV_per_atom": 0, "magnetic_order": "none"}, "notes_on_the_results": {"notes": ["ε∞ is 3.77 and ε₀ is 7.64, and 1/ε∞ − 1/ε₀, as a mean over directions, is 0.134. The longitudinal polar modes that screen most lie between 19 and 72 meV. One mean stands for them only roughly.", "Electrons, at Γ: the conductivity mass is 0.44, and α uses ⟨√m⟩² = 0.44. Summed over the polar modes, α is 1.68, and with a mean phonon of 40 meV the length √(ħ/2mω) is 14.7 Å. The polaron is bound by 69.2 meV, and its mass is 0.61.", "Holes, at Γ: the conductivity mass is 2.0, and α uses ⟨√m⟩² = 1.9. Summed over the polar modes, α is 3.55, and with a mean phonon of 40 meV the length √(ħ/2mω) is 7.0 Å. The polaron is bound by 151 meV, and its mass is 5.0. With the band's anisotropy, the coupling adds to the polaron's mass, to first order, as α = 4.00 would in a round band. By direction and band, the masses run from about 0.60 to 3.4 or more, so one mass stands for them only roughly. Another valley at the zone-boundary point k = (1, 0, 0), 0.10 eV further from the gap, is left out.", "Each band within 0.12 eV of an edge is calculated out to 0.4 Å⁻¹ from it, and interpolated smoothly between the calculated directions. The conductivity mass is from the carriers' mean squared speed in those bands, by Boltzmann's weights. Their kT is set to two fifths of the phonons' energy, so that a parabolic band's current would be carried at that energy.", "For the coupling and the range of masses, a band is taken as a parabola in each direction, which understates α and the polaron's mass where it flattens further out. Where it doesn't reach the phonons' energy, the parabola is fitted where it comes nearest to that, and is rough. In the coupling, a split-off band counts by its Boltzmann factor at 300 K, or is left out if it's over 0.04 eV away and flat in some direction. A polaron's mass is the conductivity mass times the factor that Feynman's whole solution gives for the ellipsoid that best fits its band.", "The remaining notes are on the crystal's structure and ground state.", "The competing phase LiI in space group P6_3mc has its ions in tetrahedra, and isn't the usual form, which is rock salt.", "Learned potentials relaxed some other structures of this formula and put them higher, and DFT didn't calculate them, so one may still be lower."]}, "run_times": {"this_property": ["r²SCAN DFPT Γ-point phonons, permittivity and Born charges with their ground state (26 atoms, 30 k-points, further k-points of its own for the field's response): 76 s on 16 vCPUs (AMD EPYC).", "r²SCAN single point with band energies (26 atoms, 24 k-points, bands at 105 k-points): 70 s on 16 vCPUs (Intel Xeon).", "r²SCAN single point with band energies, 3 runs (26 atoms, 24 k-points, bands at 5 k-points): 26 to 36 s each on 4 vCPUs (Intel Xeon), summing to 97 s.", "Together these used 45 vCPU-minutes."]}}